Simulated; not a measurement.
{"formula": "AlMo4S8", "space_group": "F-43m", "property": "pair of antisites", "of": {"defect": "Al and Mo on each other's sites", "charge": 0}, "method": {"name": "r²SCAN supercell, relaxed in a fixed cell", "program": "dft", "known_error": "It wasn't checked against measurement; in our tests larger cells changed it by up to 0.52 eV, and may change it by more where the two atoms aren't neighbours or leave their sites."}, "notes": ["Two nearby atoms of unlike elements, from among Al and Mo, were exchanged in a ferromagnetic supercell of 78 atoms that repeats every 11.9 Å, and all atoms were relaxed in the fixed cell.", "Only the neutral defect was calculated, though in a crystal with a gap a charged one may cost less.", "The remaining notes are on the crystal's structure and ground state.", "r²SCAN can choose the wrong magnetic order, or give one to a crystal that really has none."], "caution": "Some of these results are doubtful; see the notes after them.", "structure": {"cell": {"a": 9.787}, "sites": [["Al", "4a", 0, 0, 0], ["Mo", "16e", 0.3984, 0.3984, 0.3984], ["S", "16e", 0.134, 0.134, 0.134], ["S", "16e", 0.6332, 0.6332, 0.6332]], "relaxed_in": "r²SCAN", "starting_structure": "a measured one from the Crystallography Open Database"}, "values": {"energy_to_exchange_two_nearby_atoms_eV": 2.88}, "ground_state": {"method": "r²SCAN", "program": "dft", "energy_above_hull_meV_per_atom": 0, "magnetic_order": "ferromagnetic", "kind_of_order_is_decided_in_this_method": false}, "notes_on_the_results": {"notes": ["Those differ slightly, which adds to the error of any difference between the runs, and can by itself fail a check.", "The cheapest pair is Al–Mo (4.14 Å), whose exchange takes 2.88 eV.", "The mean distance to the atoms that were nearest to each site goes from 2.27 to 2.32 Å with Mo on Al's site (4 S) and from 2.40 to 2.38 Å with Al on Mo's site (4 S). The only distance that shortens by 0.4 Å or more, to under 3.6 Å, is S–S, from 3.74 to 3.29 Å.", "The exchanged atoms' moments: Mo +1.2 μB, against +0.2 on its own site. Each is counted in a sphere whose size follows the atom's shortest bond, so part of a change can come from that. The crystal's gap in r²SCAN is 0.32 eV, and the swap leaves 3.0 electrons in it, about 0.1 eV above the valence band.", "The swap is set against the supercell relaxed without it, which lies 0.04 eV above the undistorted crystal. A learned potential (PET-OMat) gave DFT its first guesses, and found no other low minimum by pushing the atoms around this pair, leaving aside any in which it goes back. Also relaxed: Al–Mo (4.12 Å), 0.03 eV higher; Al–Mo (4.18 Å), 0.22 eV higher.", "The remaining notes are on the crystal's structure and ground state.", "The magnetic order is undecided, since the lowest states are too close to rank with confidence.", "A distortion to a lower symmetry strains the crystal by up to 1.2% and shifts atoms by up to 0.05 Å, which is averaged out in the structure that is given.", "In r²SCAN, a gap as narrow as this crystal's is often half the real one, or less."]}, "run_times": {"this_property": ["The learned potential PET-OMat, relaxations of a supercell with an antisite pair (78 atoms, 3 defect positions): 36 s on 16 vCPUs (Intel Xeon).", "r²SCAN relaxation in a fixed cell, 4 runs (78 atoms, 8 k-points, spin-polarised): from 2.0 min (7 steps) to 4.1 min (9 steps) on 16 vCPUs (Intel Xeon), summing to 12 min.", "r²SCAN single point, 9 runs (78 atoms, spin-polarised): from 52 s (8 k-points) to 5.1 min (36 k-points) on 16 vCPUs (Intel Xeon), summing to 22 min.", "r²SCAN single point, 2 runs (13 atoms, spin-polarised): 24 s (48 k-points) and 78 s (216 k-points) on 4 vCPUs (Intel Xeon).", "r²SCAN relaxation in a fixed cell (78 atoms, 8 k-points, spin-polarised, 12 steps): 74 min on 16 vCPUs (Intel Xeon).", "Together these used 29 vCPU-hours.", "Its runs, timed or not, include those on the perfect crystal."]}}